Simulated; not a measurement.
{"formula": "Ag2S2O7", "space_group": "P-1", "property": "surface energy and band edges", "of": {"face": "(0 0 1)", "termination": "O, with Ag at 0.15 Å beneath it as cut"}, "method": {"name": "r²SCAN on a slab, with HSE06 for the band edges that are marked so", "program": "dft", "known_error": "In our tests on ten faces, ionisation energies were on average 0.4 eV off in HSE06 and 0.8 in r²SCAN, and up to 1.1 and 1.7 too low (MgO), and seven faces' affinities 0.3 and 0.4 eV off on average, and up to 0.9 and 1.2; the surface energy is untested."}, "notes": ["The slab is bare and stoichiometric. A learned potential (PET-OMat) chose its cut and starting positions, from which r²SCAN relaxed it, with its middle held. A reconstruction may have been missed.", "The remaining notes are on the crystal's structure and ground state.", "r²SCAN puts Cu's and Ag's filled d levels too high, so such a compound's gap is typically 0.8 to 1.5 eV too narrow, and can close."], "structure": {"cell": {"a": 6.783, "b": 6.818, "c": 6.924, "alpha": 87.13, "beta": 63.37, "gamma": 85.08}, "sites": [["Ag", "2i", 0.2022, 0.3806, 0.2889], ["Ag", "2i", 0.205, 0.8697, 0.9328], ["S", "2i", 0.2895, 0.3759, 0.777], ["S", "2i", 0.3012, 0.8766, 0.3793], ["O", "2i", 0.1431, 0.9025, 0.6031], ["O", "2i", 0.1612, 0.4405, 0.663], ["O", "2i", 0.1804, 0.2393, 0.9578], ["O", "2i", 0.2374, 0.7498, 0.2573], ["O", "2i", 0.3836, 0.5313, 0.8376], ["O", "2i", 0.3941, 0.0557, 0.2632], ["O", "2i", 0.4931, 0.2481, 0.5909]], "relaxed_in": "r²SCAN", "starting_structure": "a calculated one from the Materials Project", "slab": {"atoms": 66, "thickness_A": 18.6, "surface_cell": {"a": 6.78, "b": 6.82, "gamma": 85.1}}}, "values": {"surface_energy_J_per_m2": 0.27, "ionisation_energy_eV": 6.7, "electron_affinity_eV": 3.71, "ionisation_energy_hse06_eV": 7.67, "electron_affinity_hse06_eV": 3.24, "gap_at_face_eV": 2.99, "tensile_surface_stress_averaged_over_directions_N_per_m": 0.6, "outer_atoms_move_out_from_slab_middle_A": {"O": -0.02}}, "ground_state": {"method": "r²SCAN", "program": "dft", "energy_above_hull_meV_per_atom": 0, "magnetic_order": "none"}, "notes_on_the_results": {"notes": ["The cut breaks 13.0 Ag–O (2.45 to 2.60 Å) bonds per nm², besides 4.3 Ag–O (2.96 Å) contacts, for the two new faces together.", "Another cut of this face gives 0.24 J/m²."]}, "run_times": {"this_property": ["The learned potential PET-OMat, first guess at the structure, which DFT may not use (22 atoms): 12 s on 4 vCPUs (Intel Xeon).", "The learned potential PET-OMat, screening and relaxations of candidate slabs, 3 runs (at most 128 atoms): from 2.3 min (1 face) to 12 min (14 faces) on 16 vCPUs, summing to 18 min.", "r²SCAN relaxation in a fixed cell, 10 runs (9 k-points, cell with vacuum): from 27 s (44 atoms, 7 steps) to 80 s (66 atoms, 15 steps) on 16 vCPUs (AMD EPYC), summing to 7.7 min.", "r²SCAN single point, 10 runs (9 k-points, cell with vacuum): from 13 s (44 atoms) to 26 s (66 atoms) on 16 vCPUs (AMD EPYC), summing to 3.1 min.", "r²SCAN single point, 8 runs: from 20 s (22 atoms, 36 k-points) to 34 s (44 atoms, 4 k-points, cell with vacuum) on 4 vCPUs (AMD EPYC), summing to 3.7 min.", "r²SCAN single point with band energies, 5 runs (66 atoms, 9 k-points, bands at 20 k-points, cell with vacuum): 40 to 47 s each on 16 vCPUs (AMD EPYC), summing to 3.6 min.", "r²SCAN single point with band energies, 2 runs (22 atoms, bands at 1 k-point): 12 s (3×3×3 k-mesh) and 20 s (36 k-points) on 4 vCPUs (AMD EPYC).", "HSE06 single point with band energies (22 atoms, 36 k-points, bands at 2 k-points): 41 s on 16 vCPUs (AMD EPYC).", "HSE06 single point, 5 runs (44 atoms, 4 k-points, cell with vacuum): 5.2 to 11 min each on 16 vCPUs (AMD EPYC), summing to 36 min.", "Together these used 19 vCPU-hours.", "These runs were for 5 cuts of its faces together."]}}